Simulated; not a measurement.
{"formula": "Sr6SnGe2", "space_group": "Immm", "property": "electric field gradients and quadrupole couplings", "method": {"name": "r²SCAN", "program": "dft", "known_error": "In our tests on 74 crystals, none a known magnet or with a U, 83 quadrupole couplings lay typically 10% from the measured ones, but small ones can be far off, and in four salts with nearly degenerate d orbitals Fe's Mössbauer splittings were mostly 1.6 to 3 times too large."}, "notes": ["The gradients are for atoms at rest. Vzz is the tensor's principal value of largest size. A coupling is the size of eQVzz/h, for the isotope's tabulated quadrupole moment Q (Stone, IAEA, INDC(NDS)-0833, 2021). A site's number counts its element's sites in the structure's order.", "Spin–orbit coupling is left out, which can move the gradients at and beside Sn. In our tests it moved some heavy elements' by next to nothing, and Bi's in Bi₂Se₃ by over half.", "The gradients are those of the magnetic state, whose order, uneven filling of the orbitals or slight distortion can give a site a gradient or an asymmetry that the structure's symmetry forbids. Where it makes a site's atoms differ, the largest is given. An NQR line leaves out the hyperfine field of that order, which would split it."], "caution": "Some of these results are doubtful; see the notes after them.", "values": {"sites": {"Sr1": {"Vzz_1e21_V_per_m2": 6.55, "asymmetry": 0.94, "isotope": "87Sr", "quadrupole_coupling_size_MHz": 48.3, "highest_NQR_line_MHz": 7.45}, "Sr2": {"Vzz_1e21_V_per_m2": -1.49, "asymmetry": 0.14, "isotope": "87Sr", "quadrupole_coupling_size_MHz": 11.0, "highest_NQR_line_MHz": 1.83}, "Sr3": {"Vzz_1e21_V_per_m2": -7.67, "asymmetry": 0.14, "isotope": "87Sr", "quadrupole_coupling_size_MHz": 56.5, "highest_NQR_line_MHz": 9.41}, "Sn1": {"Vzz_1e21_V_per_m2": 17.2, "asymmetry": 0.13}, "Sn2": {"Vzz_1e21_V_per_m2": -5.3, "asymmetry": 0.27}, "Ge1": {"Vzz_1e21_V_per_m2": 15.2, "asymmetry": 0.32, "Vzz_axis": "along b", "isotope": "73Ge", "quadrupole_coupling_size_MHz": 72.0, "highest_NQR_line_MHz": 11.9}, "Ge2": {"Vzz_1e21_V_per_m2": 9.03, "asymmetry": 0.45, "Vzz_axis": "along c (towards a neighbouring Ge)", "isotope": "73Ge", "quadrupole_coupling_size_MHz": 42.8, "highest_NQR_line_MHz": 7.01}}}, "structure": {"cell": {"a": 10.429, "b": 10.862, "c": 11.502}, "sites": [["Sr", "8l", 0, 0.195, 0.242], ["Sr", "8m", 0.3165, 0, 0.335], ["Sr", "8n", 0.2807, 0.1778, 0], ["Sn", "2a", 0, 0, 0], ["Sn", "2c", 0.5, 0.5, 0], ["Ge", "4g", 0, 0.3315, 0], ["Ge", "4j", 0.5, 0, 0.1148]], "relaxed_in": "r²SCAN", "starting_structure": "a calculated one from the Alexandria database"}, "ground_state": {"method": "r²SCAN", "program": "dft", "energy_above_hull_meV_per_atom": 85, "magnetic_order": "ferromagnetic", "kind_of_order_is_decided_in_this_method": false}, "notes_on_the_results": {"notes": ["By Löwdin's projections, Ge1's p orbital along the axis of Vzz holds 0.86 electrons, and the two across it 1.17 each on average; Ge2's p orbital along the axis of Vzz holds 0.87 electrons, and the two across it 1.16 each on average. These counts move charge from anions to cations, so they compare only between sites with like neighbours, and to about 0.03 electron. In our tests such counts followed large changes of a gradient, but not always those of about 10%.", "At Sr1, Sr2, Sr3, Sn1 and Sn2, a coarser mesh of k-points may change the gradient by up to a quarter, or by 0.04 × 10²¹ V/m² where it is small.", "Where the asymmetry is near 1, Vzz's sign and axis say little.", "The remaining notes are on the crystal's structure and ground state.", "The magnetic order is undecided, since a rougher run with opposed spins, which are slight within the atomic spheres, ended near or below parallel spins and wasn't followed up. DFT often gives a metal weak moments that the real one lacks, so this one's may not be real."]}, "run_times": {"this_property": ["r²SCAN single point with electric field gradients, 2 runs (18 atoms, spin-polarised): 62 s (192 k-points) and 1.9 min (288 k-points) on 16 vCPUs.", "r²SCAN single point (18 atoms, 192 k-points, spin-polarised): 1.9 min on 16 vCPUs (Intel Xeon).", "Together these used 79 vCPU-minutes."]}}